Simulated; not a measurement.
{"material": "amorphous Si₈₇B₁₃ oxide", "family": "silicate glasses and oxynitrides", "design": {"base": "Si", "second": "B", "second_percent": 13, "third": null, "third_percent": 0, "fourth": null, "fourth_percent": 0, "nitrogen": 0}, "nominal_atomic_percent": {"B": 4.43, "O": 65.93, "Si": 29.64}, "method": "One cell of this glass, which learned potentials quenched from the melt and DFT then relaxed. One cell's values scatter about the glass's. Springs kept the hot anions from pairing. So fast a quench leaves more disorder than a real glass has, and the composition may really crystallise or unmix. VASP then calculated the cells in r²SCAN+rVV10 at one k-point, without spin. A cell counts as relaxed if no force is over 0.15 eV/Å. A learned potential proposes how the ions follow a strain or a field, and directions in which it slides are pinned. That can leave one cell's modulus a fifth too high. The moduli are Voigt's averages, an upper bound. Neighbours are counted within 1.32 times the cation's usual distance to its three nearest anions, and their means are over the cations. The mean bond length averages each kind of bond's median. The formation energy is from the elements' crystals and molecules, whose runs had their own cutoff and k-meshes, with no correction. The electrons' responses are plain r²SCAN's. The spectrum is of independent electrons on a finer mesh, with the empty bands raised by HSE06's shift. Tauc's line is fitted where α is 30,000 to 200,000 per cm, and no gap is given where it ends well below the cells' lowest transitions. The index is at 633 nm, from ε∞ in a finite field, with that spectrum's dispersion.", "check_against_measurements": {"summary": "Against measurements on dense films and bulk glasses of oxides and oxynitrides, this method's mean error, and its root-mean-square error in a change, were: density 1% low and 5% (45 cases); Young's modulus 18% low and 21% (29 cases); index 1% high and 3% (34 cases); dielectric constant κ 3% low and 37% (76 cases); Tauc gap 13% low and 23% (31 cases, and 1 with no value). Over amorphous materials of all sorts, they were 1% high and 2% for 50 bond lengths, and 1% high and 13% for 53 coordination numbers. No formation energy or thermal conductivity was compared.", "properties": {"density": {"bar": "met", "least_change_taken_as_resolved": "12%"}, "Young's modulus": {"bar": "missed, with an error in a change of 21% (23% among films), against a bar of 11% and 64% for predicting no change", "least_change_taken_as_resolved": "26%"}, "refractive index": {"bar": "missed, with an error in a change of 4.1% among films, against a bar of 3.5% and 19% for predicting no change", "least_change_taken_as_resolved": "7%"}, "dielectric constant κ": {"bar": "missed, with an error in a change of 37% (45% among films), against a bar of 15% and 90% for predicting no change", "least_change_taken_as_resolved": "57%"}, "Tauc gap": {"bar": "missed, with an error in a change of 23%, against a bar of 9% and 39% for predicting no change", "least_change_taken_as_resolved": "26%"}, "mean bond length": {"bar": "missed, with an error in a change of 2.7% among films, against a bar of 2% and 22% for predicting no change", "least_change_taken_as_resolved": "4%"}, "mean coordination number": {"bar": "missed, with an error in a change of 13% (15% among films), against a bar of 10% and 69% for predicting no change", "least_change_taken_as_resolved": "17%"}}}, "caution": "Some of these results are doubtful; see the notes after them.", "atoms_in_the_cell": {"B": 4, "O": 64, "Si": 29}, "density_g_per_cm3": 2.175, "youngs_modulus_gpa": 63.665, "mean_coordination": 3.848, "mean_bond_length_angstrom": 1.597, "formation_energy_ev_per_atom": -2.931, "static_dielectric_constant": 3.697, "refractive_index": 1.458, "tauc_gap_ev": 8.422, "bulk_modulus_gpa": 43.686, "shear_modulus_gpa": 25.322, "electronic_dielectric_constant": 2.104, "hse06_gap_between_levels_at_gamma_ev": 7.332, "failures": [], "structure_from_the_learned_potential": {"cubic_cell_side_angstrom": 11.289, "positions_angstrom": {"B": [[3.002, 2.81, 7.26], [9.274, 2.787, 11.192], [2.713, 7.059, 9.378], [6.316, 0.824, 7.6]], "O": [[2.52, 0.156, 8.528], [7.808, 4.973, 5.221], [5.643, 7.609, 7.739], [7.691, 5.604, 2.699], [4.298, 9.608, 8.736], [6.205, 7.231, 5.203], [3.508, 6.16, 9.18], [9.156, 0.124, 9.943], [2.118, 9.397, 4.503], [4.758, 1.097, 1.409], [8.969, 5.358, 7.629], [1.47, 6.864, 4.945], [10.59, 2.926, 10.903], [2.761, 2.482, 5.94], [7.23, 0.727, 2.006], [10.766, 5.562, 0.927], [3.333, 7.486, 3.192], [0.397, 4.523, 5.489], [1.484, 3.909, 0.703], [4.91, 0.646, 4.062], [2.8, 11.244, 2.671], [4.933, 5.467, 6.598], [7.442, 1.197, 8.251], [3.369, 2.489, 3.271], [1.867, 8.04, 9.551], [8.846, 7.383, 1.186], [5.831, 10.0, 1.05], [5.948, 8.332, 10.301], [5.957, 9.744, 4.712], [5.104, 3.332, 5.179], [7.786, 8.218, 3.412], [6.395, 0.583, 6.25], [6.231, 7.41, 1.452], [9.167, 6.101, 10.16], [2.925, 4.702, 4.609], [0.395, 1.751, 1.755], [0.948, 5.12, 3.004], [1.998, 2.652, 8.176], [4.233, 3.266, 7.654], [0.057, 2.155, 4.431], [0.324, 10.977, 3.372], [6.882, 3.711, 7.206], [6.9, 9.774, 8.217], [11.277, 0.887, 8.506], [1.497, 1.619, 10.574], [9.441, 10.355, 7.586], [9.752, 4.151, 3.743], [8.123, 8.94, 5.913], [1.634, 9.026, 1.959], [6.64, 0.658, 10.755], [11.226, 9.74, 9.327], [8.824, 2.762, 1.185], [10.943, 7.099, 8.51], [1.983, 6.519, 1.064], [4.034, 10.754, 6.331], [10.941, 7.857, 11.026], [8.382, 2.612, 10.175], [3.738, 7.75, 5.865], [9.445, 1.113, 3.105], [7.49, 3.015, 3.354], [9.473, 3.228, 6.197], [3.878, 8.263, 0.698], [5.129, 0.744, 8.285], [8.544, 7.882, 8.291]], "Si": [[1.43, 5.308, 4.523], [7.862, 1.129, 9.798], [5.469, 8.506, 0.548], [8.269, 9.251, 7.481], [11.052, 1.19, 3.146], [0.997, 5.281, 1.414], [8.152, 4.459, 3.724], [3.965, 1.043, 2.822], [5.699, 8.809, 8.79], [5.096, 7.017, 6.355], [1.488, 1.338, 8.963], [0.246, 8.192, 9.572], [8.226, 1.908, 2.418], [7.628, 7.144, 2.21], [8.293, 4.291, 6.617], [0.69, 2.535, 0.363], [3.941, 10.975, 7.95], [2.708, 7.815, 1.714], [9.394, 6.554, 8.612], [5.304, 11.072, 5.346], [3.553, 3.217, 4.705], [6.1, 0.296, 0.948], [10.563, 3.466, 4.99], [9.904, 6.705, 0.196], [10.273, 10.952, 8.844], [7.033, 8.546, 4.794], [5.355, 3.936, 6.678], [1.697, 10.167, 3.128], [2.694, 7.888, 4.649]]}}, "structure_relaxed_by_dft": {"cubic_cell_side_angstrom": 11.283, "positions_angstrom": {"B": [[2.993, 2.807, 7.256], [9.258, 2.789, 11.191], [2.772, 7.116, 9.414], [6.317, 0.822, 7.583]], "O": [[2.519, 0.164, 8.51], [7.804, 4.967, 5.228], [5.667, 7.626, 7.708], [7.683, 5.598, 2.701], [4.292, 9.599, 8.726], [6.181, 7.213, 5.171], [3.636, 6.274, 9.253], [9.147, 0.121, 9.936], [2.129, 9.402, 4.497], [4.752, 1.105, 1.396], [8.97, 5.356, 7.621], [1.453, 6.87, 4.921], [10.577, 2.923, 10.902], [2.764, 2.467, 5.932], [7.225, 0.723, 1.992], [10.757, 5.559, 0.953], [3.339, 7.483, 3.189], [0.389, 4.527, 5.498], [1.485, 3.905, 0.691], [4.903, 0.647, 4.046], [2.795, 11.244, 2.659], [4.934, 5.463, 6.621], [7.44, 1.199, 8.238], [3.367, 2.5, 3.266], [1.87, 8.047, 9.558], [8.829, 7.372, 1.173], [5.813, 9.993, 1.054], [5.952, 8.332, 10.294], [5.951, 9.734, 4.692], [5.106, 3.335, 5.185], [7.785, 8.206, 3.405], [6.395, 0.585, 6.23], [6.215, 7.403, 1.454], [9.18, 6.08, 10.153], [2.926, 4.71, 4.636], [0.391, 1.749, 1.752], [0.96, 5.081, 3.011], [1.98, 2.652, 8.165], [4.224, 3.26, 7.658], [0.067, 2.156, 4.425], [0.322, 10.971, 3.362], [6.88, 3.699, 7.215], [6.903, 9.782, 8.226], [11.266, 0.885, 8.495], [1.49, 1.61, 10.566], [9.436, 10.346, 7.575], [9.742, 4.142, 3.745], [8.096, 8.914, 5.919], [1.629, 9.017, 1.957], [6.631, 0.64, 10.737], [11.213, 9.734, 9.328], [8.809, 2.769, 1.191], [10.949, 7.091, 8.505], [1.978, 6.509, 1.07], [4.038, 10.741, 6.316], [10.938, 7.845, 11.022], [8.363, 2.609, 10.173], [3.724, 7.735, 5.869], [9.434, 1.118, 3.107], [7.47, 3.011, 3.358], [9.466, 3.212, 6.195], [3.867, 8.259, 0.688], [5.125, 0.741, 8.266], [8.548, 7.879, 8.301]], "Si": [[1.427, 5.304, 4.53], [7.852, 1.126, 9.786], [5.461, 8.499, 0.544], [8.262, 9.242, 7.481], [11.041, 1.19, 3.144], [0.997, 5.266, 1.423], [8.14, 4.453, 3.728], [3.957, 1.054, 2.809], [5.7, 8.806, 8.781], [5.092, 7.007, 6.345], [1.481, 1.337, 8.953], [0.251, 8.189, 9.57], [8.211, 1.908, 2.42], [7.617, 7.134, 2.203], [8.289, 4.277, 6.622], [0.686, 2.53, 0.36], [3.937, 10.967, 7.936], [2.705, 7.807, 1.713], [9.398, 6.545, 8.608], [5.304, 11.066, 5.326], [3.554, 3.221, 4.705], [6.09, 0.293, 0.938], [10.559, 3.46, 4.992], [9.901, 6.692, 0.201], [10.263, 10.945, 8.834], [7.021, 8.53, 4.782], [5.354, 3.932, 6.691], [1.695, 10.165, 3.122], [2.691, 7.887, 4.645]]}}, "notes_on_the_results": {"known_limit": "Over the 6 cells of amorphous Si₈₇B₁₃ oxide, 2 of the 26 B atoms have only two neighbours. The learned potential's fast quench often leaves such atoms, so boron's coordination here, and the properties that depend on it, needn't be a real glass's."}, "run_times": ["melt and quench on the learned potential PET-MAD-S 1.6 (with VASP's single points, to correct its pressure), 5 runs (97 to 102 atoms): 2,701 to 5,239 s each on 4 vCPUs (AMD EPYC, Intel Xeon).", "r²SCAN+rVV10 relaxation in VASP, 6 runs (97 to 102 atoms): 236 to 524 s each on 16 vCPUs (AMD EPYC, Intel Xeon).", "r²SCAN response to a field in VASP, 4 runs (97 to 102 atoms): 847 to 1,665 s each on 16 vCPUs (AMD EPYC, Intel Xeon).", "r²SCAN response to a field in VASP (again, by damped steps, as the Born charges had missed their sum rule), 4 runs (97 to 102 atoms): 1,022 to 1,862 s each on 16 vCPUs (AMD EPYC, Intel Xeon).", "r²SCAN+rVV10 force constants in VASP, 4 runs (97 to 102 atoms): 443 to 650 s each on 16 vCPUs (AMD EPYC).", "r²SCAN+rVV10 elastic constants in VASP, 6 runs (97 to 102 atoms): 584 to 1,221 s each on 16 vCPUs (AMD EPYC, Intel Xeon).", "HSE06 levels in VASP, 4 runs (97 to 102 atoms): 112 to 153 s each on 16 vCPUs (AMD EPYC, Intel Xeon).", "r²SCAN optical spectrum in VASP, 4 runs (97 to 102 atoms): 346 to 620 s each on 16 vCPUs (AMD EPYC, Intel Xeon).", "melt and quench on the learned potential PET-MAD-S 1.6 (97 atoms): 2,787 s on 4 vCPUs (Intel Xeon)."]}